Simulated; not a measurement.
{"formula": "CaHf2Pd9", "space_group": "P4/mmm", "property": "Bader charges", "method": {"name": "r²SCAN, with Bader's analysis of the density", "program": "our DFT code", "known_error": "In our tests on over 100 crystals, our DFT code's and VASP's mean charges of an element differed by 0.01 e in the median, and by about 0.3 e at most, in perchlorates, where our DFT code's match a calculation with all the electrons."}, "notes": ["A Bader charge is not an oxidation state: in a salt it's usually smaller, and in an alloy it also counts how the atoms share the space.", "Our own script averages the atoms' charges, and gives any maximum of the density on a bond between two like atoms of a non-metal or metalloid to those atoms.", "Electrons between the atoms, as in an electride, count as an atom's unless the density has a maximum there.", "The values leave out spin–orbit coupling."], "values": {"mean_charges_e": {"Ca": 1.32, "Hf": 1.85, "Pd": -0.56}, "mean_basin_volumes_Å3": {"Ca": 11.4, "Hf": 12.4, "Pd": 17.6}}, "structure": {"cell": {"a": 4.011, "c": 12.09}, "sites": [["Ca", "1a", 0, 0, 0], ["Hf", "2g", 0, 0, 0.3328], ["Pd", "1c", 0.5, 0.5, 0], ["Pd", "2e", 0, 0.5, 0.5], ["Pd", "2h", 0.5, 0.5, 0.3387], ["Pd", "4i", 0, 0.5, 0.1779]], "relaxed_in": "r²SCAN", "starting_structure": "a calculated one from the Alexandria database"}, "ground_state": {"method": "r²SCAN", "program": "our DFT code", "energy_above_hull_meV_per_atom": 1, "magnetic_order": "none"}, "run_times": {"this_property": ["Our DFT code, r²SCAN single point with Bader charges (12 atoms, 432 k-points): 33 s on 4 vCPUs (AMD EPYC)."]}}